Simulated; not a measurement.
{"formula": "In7AlP8", "space_group": "F-43m", "property": "refractive index and optical absorption", "method": {"name": "r²SCAN+rVV10 by independent particles, moved to HSE06's gap, without excitons, local fields, phonons or spin–orbit coupling", "program": "dft", "known_error": "In our tests on 54 crystals with direct gaps over 1.2 eV, it missed the refractive index measured below the gap by 3% on average, while Abbe numbers were about a quarter too high, and absorption near the edge was often only half the measured."}, "notes": ["The onsets share the error of HSE06's gap. In our tests on 150 semiconductors to which it gave 1 to 4 eV, HSE06 missed the measured gap by 0.3 eV on average, and was up to about 1 eV too narrow in ionic ones.", "The remaining notes are on the crystal's structure and ground state.", "The gap in r²SCAN+rVV10 is typically 20 to 30% too narrow, by our tests."], "caution": "Some of these results are doubtful; see the notes after them.", "structure": {"cell": {"a": 11.663}, "sites": [["In", "4a", 0, 0, 0], ["In", "24g", 0.0006, 0.25, 0.25], ["Al", "4b", 0.5, 0.5, 0.5], ["P", "16e", 0.3806, 0.3806, 0.3806], ["P", "16e", 0.875, 0.875, 0.875]], "relaxed_in": "r²SCAN+rVV10", "starting_structure": "an ordered model of a disordered alloy, made by putting other elements into a structure from the Materials Project or the Crystallography Open Database and relaxing it with the learned potential PET-OMat"}, "values": {"refractive_index_at_long_wavelengths": 2.97, "electronic_permittivity": 8.83, "refractive_index_at_589_nm": 3.35, "abbe_number": null, "onset_of_direct_absorption_at_1_per_μm_eV": 1.73, "onset_above_band_gap_eV": 0.03, "onset_of_direct_absorption_at_10_per_μm_eV": 2.88, "direct_absorption_at_589_nm_per_μm": 3.5, "efficiency_of_an_ideal_solar_cell_0.5_μm_thick_by_direct_absorption_percent": 26.9}, "ground_state": {"method": "r²SCAN+rVV10", "program": "dft", "energy_above_hull_meV_per_atom": 9, "magnetic_order": "none"}, "notes_on_the_results": {"notes": ["Every transition is moved up by 0.35 eV, which makes the least direct gap 1.70 eV, as in HSE06. That is also its band gap.", "The transition across r²SCAN+rVV10's least direct gap, at Γ, is allowed: its Kane energy 2|p|²/m is 12.82 eV, as a mean over polarisations. That is summed over the 3 transitions within about 0.03 eV of the lowest.", "Up to 9 eV, the mean ε₂, smoothed, has peaks of 26 at 4.9 eV and 11 at 6.3 eV.", "Light of 589 nm lies above the direct gap, so the index there is the real part of a complex one, which we haven't tested and which can change fast with the wavelength. The index rises by 0.2217 from 656 to 486 nm, for an Abbe number of 10.6, which doesn't count, since the crystal absorbs at or near those wavelengths.", "Sunlight (AM1.5G) offers 22.4 mA/cm² above the band gap of 1.70 eV, of which a film 500 nm thick on a mirror, with no reflection at its front, absorbs 20.8. With only the radiative loss of a perfect absorber with that gap, a film's efficiency would be 26.9%."]}, "run_times": {"this_property": ["HSE06 single point (16 atoms, 4×4×4 k-mesh): 32 s on 16 vCPUs (AMD EPYC).", "r²SCAN+rVV10 single point with independent-particle optics, 2 runs (16 atoms, 4×4×4 k-mesh): 29 s (1 k-point for the optics, 24 empty bands) and 3.1 min (73 empty bands) on 4 vCPUs (AMD EPYC).", "Together these used 23 vCPU-minutes."]}}